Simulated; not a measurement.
{"formula": "Ba2ZnSi2O7", "space_group": "C2/c", "property": "dielectric response", "method": {"name": "r²SCAN perturbation theory, at 0 K", "program": "dft", "known_error": "In our tests against measurements, in r²SCAN, electronic permittivities of main-group and closed-shell compounds were typically 4% too high (65 crystals), and static ones under 20 were 4% off (85, mostly measured at room temperature)."}, "notes": ["The indices and the reflectance, at normal incidence, hold well below the gap and above the vibrations, and the polarisability is by Clausius and Mossotti's relation. A single permittivity is a mean over directions, and the single index and the reflectance follow from the mean electronic permittivity. The principal indices are listed lowest first, and the birefringence is their spread.", "Tensors have x along a and y in the plane of a and b, and a Born tensor is that of the atom at its site's listed position, with a row for each direction of the field. An element's sites are numbered in the structure's order.", "The listed frequencies are harmonic, at Γ and transverse, with each degenerate set given once. Stability away from Γ wasn't calculated.", "The remaining notes are on the crystal's structure and ground state.", "The gap in r²SCAN is typically 20 to 30% too narrow, by our tests."], "values": {"static_permittivity": 9.01, "electronic_permittivity": 2.99, "ionic_permittivity": 6.01, "refractive_index": 1.73, "principal_refractive_indices": [1.72, 1.729, 1.743], "birefringence": 0.023, "reflectance_below_the_gap": 0.072, "electronic_polarisability_Å3_per_formula_unit": 17.0, "static_permittivity_tensor": [[9.81, 0, -0.04], [0, 7.55, 0], [-0.04, 0, 9.66]], "electronic_permittivity_tensor": [[3.01, 0, -0.04], [0, 2.99, 0], [-0.04, 0, 2.99]], "born_charges_e": [{"site": "Ba", "mean": 2.67, "tensor": [[2.65, -0.05, -0.07], [-0.03, 2.76, 0.03], [-0.07, 0.02, 2.59]]}, {"site": "Zn", "mean": 2.04, "tensor": [[2.21, 0, -0.01], [0, 1.63, 0], [0.01, 0, 2.27]]}, {"site": "Si", "mean": 2.95, "tensor": [[3.03, 0.08, -0.09], [0.16, 2.92, -0.05], [-0.13, -0.05, 2.91]]}, {"site": "O1", "mean": -1.97, "tensor": [[-2.56, 0, 0.76], [0, -1.38, 0], [0.75, 0, -1.97]]}, {"site": "O2", "mean": -1.87, "tensor": [[-1.66, -0.01, -0.04], [0.05, -1.7, 0.03], [-0.05, 0.12, -2.24]]}, {"site": "O3", "mean": -1.89, "tensor": [[-1.68, 0.05, 0.07], [-0.02, -2.35, -0.07], [0.08, -0.1, -1.64]]}, {"site": "O4", "mean": -1.9, "tensor": [[-2.17, -0.1, -0.25], [-0.05, -1.76, -0.08], [-0.21, -0.02, -1.77]]}], "infrared_active_frequencies_cm-1": [76, 87, 105, 116, 124, 148, 150, 169, 175, 184, 187, 210, 239, 272, 298, 334, 359, 437, 439, 447, 449, 478, 506, 539, 540, 629, 819, 892, 895, 956, 961, 979, 979], "permittivity_that_each_adds": [0.01, 0.11, 0.52, 0.85, 0.04, 0.05, 0.32, 1.23, 0.06, 0.59, 0.73, 0.06, 0.01, 0.14, 0.16, 0.01, 0.0, 0.23, 0.24, 0.02, 0.03, 0.0, 0.02, 0.06, 0.02, 0.02, 0.1, 0.0, 0.17, 0.06, 0.01, 0.0, 0.13], "other_optical_frequencies_cm-1": [71, 76, 89, 96, 99, 101, 112, 130, 132, 151, 173, 179, 185, 192, 206, 226, 278, 283, 294, 344, 410, 446, 459, 471, 477, 527, 546, 559, 646, 814, 893, 907, 912, 959, 979, 984], "highest_polar_longitudinal_frequency_cm-1": 1051}, "measured": ["Measured: static permittivity 8.09 (polycrystal, microwave measurement at 12.5 GHz).", "Measured: static permittivity 7.5 (ceramic, at microwave frequency).", "Measured: static permittivity 7.5 (ceramic, microwave frequency)."], "structure": {"cell": {"a": 8.44, "b": 10.74, "c": 8.448, "beta": 111.07}, "sites": [["Ba", "8f", 0.2263, 0.0424, 0.4738], ["Zn", "4e", 0, 0.7416, 0.25], ["Si", "8f", 0.1141, 0.2816, 0.1371], ["O", "4e", 0, 0.3333, 0.25], ["O", "8f", 0.0286, 0.3525, 0.9555], ["O", "8f", 0.1093, 0.1323, 0.1322], ["O", "8f", 0.199, 0.1573, 0.7649]], "relaxed_in": "r²SCAN", "starting_structure": "a measured one from the Crystallography Open Database"}, "ground_state": {"method": "r²SCAN", "program": "dft", "energy_above_hull_meV_per_atom": 0, "magnetic_order": "none"}, "notes_on_the_results": {"notes": ["Of the 6.01 that the ions add to the mean permittivity, 1.23 comes from the vibration at 169 cm⁻¹ (kinetic energy 67% O and 21% Zn), 0.85 from that at 116 cm⁻¹ (43% Ba, 25% Zn, 21% O and 12% Si) and 0.73 from that at 187 cm⁻¹ (48% O, 22% Si, 17% Zn and 13% Ba). The lowest vibration that adds 0.1 or more is at 87 cm⁻¹ (91% Ba), and adds 0.11. The polar vibrations' mean frequency, weighted by what each adds and taken over inverse squares, is 160 cm⁻¹.", "The lowest optical vibration's kinetic energy is 45% O, 26% Zn and 18% Ba, and the highest one's 54% O and 46% Si.", "The structure's symmetry forbids piezoelectricity."]}, "run_times": {"this_property": ["r²SCAN DFPT Γ-point phonons, permittivity and Born charges with their ground state (24 atoms, 30 k-points, 30-point k-mesh for the density and further k-points of its own for the field's response): 55 s on 16 vCPUs (Intel Xeon)."]}}